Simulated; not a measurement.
{"formula": "NbTeBr3", "space_group": "P2/c", "property": "band gap", "method": {"name": "HSE06, without phonons or spin–orbit coupling, but for the values that name the coupling", "program": "dft", "known_error": "We have no test on such crystals, and in our tests on other compounds of early transition metals HSE06 was usually wider than the measured gap, mostly an edge of absorption, by 0.4 to 1.0 eV."}, "notes": ["HSE06's band edges were sought on its k-mesh, at points where the ground state's bands lie at or near their edges, and where its own levels pointed to a narrower gap. So a place that symmetry doesn't fix is usually taken from those bands, and is only rough.", "The change that spin–orbit coupling makes to the gap is from HSE06 made self-consistent with it.", "Coordinates of k are in the reciprocal axes of the conventional cell."], "structure": {"cell": {"a": 6.655, "b": 7.164, "c": 12.602, "beta": 97.61}, "sites": [["Nb", "4g", 0.0687, 0.1476, 0.1475], ["Te", "4g", 0.1878, 0.434, 0.3044], ["Br", "4g", 0.1518, 0.1799, 0.5456], ["Br", "4g", 0.2539, 0.047, 0.8037], ["Br", "4g", 0.3613, 0.2847, 0.0615]], "relaxed_in": "r²SCAN+rVV10", "starting_structure": "a calculated one from the Materials Project"}, "values": {"band_gap_eV": 1.54, "gap_type": "indirect", "valence_top_at": "near k = (0, 0.33, 0)", "conduction_bottom_at": "zone-boundary point k = (0.5, 0.5, 0)", "least_direct_gap_eV": 1.68, "least_direct_gap_at": "near k = (0.5, 0.17, 0)", "band_gap_with_spin_orbit_eV": 1.54, "least_direct_gap_with_spin_orbit_eV": 1.66}, "ground_state": {"method": "r²SCAN+rVV10", "program": "dft", "energy_above_hull_meV_per_atom": 0, "band_gap_eV": 0.86, "band_gap_with_spin_orbit_eV": 0.87, "magnetic_order": "none"}, "run_times": {"this_property": ["HSE06 single point with band energies (20 atoms, 24 k-points, bands at 4 k-points): 39 s on 32 vCPUs (AMD EPYC).", "HSE06 single point with band energies (20 atoms, 8 k-points, bands at 2 k-points): 33 s on 16 vCPUs (AMD EPYC).", "HSE06+SOC single point with band energies (20 atoms, 8 k-points, bands at 2 k-points): 2.7 min on 32 vCPUs (AMD EPYC).", "Together these used 1.9 vCPU-hours."]}}